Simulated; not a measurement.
{"material": "amorphous SiO₂/largely crystalline HfO₂ with an oxide layer of 50% Lu and 50% Yb", "family": "dipole layers between amorphous silica and largely crystalline hafnia", "design": {"dopant": "Lu", "codopant": "Yb", "share": 50}, "added_cations_1e14_per_cm2": {"Lu": 3.63, "Yb": 3.63}, "method": "Learned potentials made this structure. NEP89 quenched the two films, and PET-MAD relaxed them, and then, with every mass set to 25 u, melted the middle of the stack at 5000 K, held it at 3200 K for 4.5 ps, cooled it to 1400 K in 9 ps and then to 100 K, and relaxed it. r²SCAN in VASP at 420 eV (PAW, Γ point, dipole correction) then relaxed it for up to 12 steps, towards 0.12 eV/Å. Atoms tagged 0 stayed where the potentials put them, and those tagged 2 moved as one body. A threshold shift is the vacuum step of a blank, which is the same stack with a layer of HfO₂, less this stack's. The learned potential is poor for open 4f shells, so it melted Lu in place of Yb, and only the DFT relaxation tells the two apart. There Yb is trivalent, with its 4f electrons held in the core, so their levels are left out of the gap. Our DFT code has no PAW file of Eu, Gd or Yb with 4f in the core, so VASP calculated these cells. The undoped ones are our DFT code's.", "check_against_measurements": "This method missed its check: for six elements, differences between mean shifts were 0.32 V off, where 0.25 was allowed and predicting no change gives 0.44. That supports a large change's direction, and not its size. The other quantities are unchecked. No measured shift was compared for Lu. No measured shift was compared for Yb.", "limits": "There is no silicon channel, gate metal or fixed charge, and the layer was put at the interface by hand. The potentials have no explicit long-range electrostatics. PET-MAD's energies favour large dipoles more than r²SCAN's do, so it probably exaggerates differences between layers. The slab's free faces can set its gap. The melt's height is fixed by an assumed volume for each oxide, which the added thickness mostly repeats.", "note": "This is one small glass. Its step scatters from glass to glass by 0.6 to 1.2 V, depending on the layer, so only the mean of many is a prediction. A state's shares are of its weight inside VASP's PAW spheres, and another division would give other shares.", "zero_of_the_shifts": "The blank only adds HfO₂ to HfO₂, which should shift nothing, yet its vacuum step lies 0.26 ± 0.05 V from that of the stack with no layer, for an unknown cause. So the zero of these shifts is unsure by about that much, and those from the blank were mostly more negative than the measured ones.", "threshold_shift_of_all_cells_V": {"mean": -0.288, "standard_error": 0.083, "cells": 128, "mean_from_the_stack_with_no_layer": -0.023}, "r2SCAN": {"vacuum_step_hafnia_less_silica_eV": -1.541, "slab_gap_eV": 4.133, "highest_filled_state_shares": {"O": 0.93, "Si": 0.0, "Hf": 0.01, "Lu": 0.01, "Yb": 0.05}, "lowest_empty_state_shares": {"O": 0.15, "Si": 0.0, "Hf": 0.85, "Lu": 0.0, "Yb": 0.0}, "threshold_shift_V": -0.154, "largest_force_left_eV_per_angstrom": 0.153, "dopants": {"Lu": {"effective_coordination_number": 4.78, "oxygen_bond_angstrom": 2.186, "share_of_its_oxygens_on_Si": 0.56, "share_of_its_oxygens_on_Hf": 0.5}, "Yb": {"effective_coordination_number": 4.98, "oxygen_bond_angstrom": 2.176, "share_of_its_oxygens_on_Si": 0.45, "share_of_its_oxygens_on_Hf": 0.55}}, "Si_O_Si_bridges": 39, "oxygens_on_one_Si": 18, "O_O_bonds": 0}, "structure_from_the_learned_potentials": {"cell_angstrom": [10.5, 10.5, 29.0], "elements": "O O O O O Si Si O O O O O O O Si O O Si O O O Si Si Si Si O O Si O O O Si O Si O O O O O O O Si O O O Si O Si O O Si Si O O Si O Si O O Si Si O O O Si O Si O O Si O Si O O O O Hf Hf O Hf Hf O O O O O O O O Hf O O Hf Hf O Hf O Hf Hf O O O Hf O Hf Hf O Hf O Hf O O O O Hf O Hf Hf O Hf O Hf O Hf O O O O O O O O O O O O O O O Hf Hf Hf O O Lu Yb O Lu O Yb O Yb Lu O O O O O Yb O O O O Lu", "tags": "00010000110000011110000101110100111110010010011010111110110100111001111021121221221111122221212221111121122211212212122211121112221211222121211211111111111111111111", "positions_angstrom": [[8.595, 2.858, 5.208], [7.49, 2.323, 7.518], [4.572, 2.184, 7.802], [0.315, 7.676, 11.845], [8.938, 7.068, 8.459], [7.246, 3.088, 6.109], [4.482, 1.883, 6.213], [7.182, 4.684, 6.391], [2.049, 0.955, 18.179], [4.607, 8.845, 10.199], [0.291, 10.341, 7.872], [3.583, 8.041, 5.756], [9.866, 8.601, 6.166], [5.073, 6.066, 6.32], [10.054, 2.414, 5.81], [9.896, 4.459, 11.721], [7.137, 4.386, 15.114], [4.751, 1.491, 9.293], [2.611, 2.69, 11.621], [5.875, 2.416, 5.529], [7.478, 7.368, 6.358], [3.532, 6.531, 6.36], [8.811, 2.454, 8.44], [6.642, 8.977, 13.281], [6.568, 6.095, 6.894], [8.587, 3.627, 9.536], [3.412, 0.635, 9.69], [2.359, 1.545, 12.765], [2.935, 6.519, 7.88], [3.165, 4.735, 10.022], [10.207, 0.818, 5.472], [3.209, 9.513, 6.343], [3.016, 8.003, 14.537], [9.163, 0.717, 16.38], [10.202, 0.126, 15.232], [3.728, 0.639, 12.945], [9.043, 1.129, 9.397], [2.65, 5.409, 5.546], [6.499, 6.269, 8.516], [4.882, 2.736, 10.312], [4.184, 0.282, 5.968], [2.167, 3.931, 6.087], [1.136, 6.377, 9.573], [8.343, 9.506, 7.985], [10.048, 2.59, 7.42], [7.648, 6.891, 9.473], [5.839, 9.961, 14.314], [9.527, 10.202, 8.882], [8.0, 5.926, 10.687], [0.786, 3.398, 5.384], [0.747, 7.856, 10.28], [4.748, 0.677, 14.241], [10.071, 9.06, 9.942], [2.078, 8.784, 10.265], [1.765, 7.92, 15.497], [2.064, 4.099, 7.722], [3.285, 9.519, 9.531], [3.896, 0.629, 15.589], [1.741, 9.798, 5.748], [8.477, 4.367, 11.016], [8.673, 8.107, 7.19], [3.147, 9.31, 7.946], [0.332, 7.953, 14.602], [5.92, 7.547, 13.216], [6.086, 9.504, 10.368], [3.262, 2.797, 5.682], [2.335, 5.307, 8.792], [7.127, 8.338, 9.951], [5.989, 0.411, 9.494], [3.784, 3.664, 11.086], [8.25, 8.856, 13.712], [0.245, 10.005, 6.282], [3.946, 2.754, 23.726], [7.517, 4.28, 17.828], [10.093, 4.55, 17.972], [1.504, 2.754, 23.786], [8.863, 0.987, 19.62], [2.654, 4.503, 23.36], [9.154, 8.003, 21.772], [1.157, 9.581, 18.535], [0.065, 6.252, 22.262], [9.195, 9.758, 23.722], [4.698, 6.243, 20.123], [1.668, 9.201, 16.54], [4.547, 4.523, 12.238], [2.676, 9.737, 19.84], [1.514, 2.961, 16.601], [9.194, 2.757, 23.724], [6.753, 2.755, 23.779], [2.653, 1.003, 23.359], [6.434, 1.005, 21.961], [5.147, 9.798, 20.066], [7.9, 4.504, 23.353], [3.861, 4.449, 19.658], [1.504, 9.751, 23.785], [0.067, 2.755, 22.256], [9.156, 1.011, 21.768], [1.184, 2.905, 18.534], [3.691, 0.969, 19.639], [5.213, 8.003, 17.899], [10.043, 0.647, 17.846], [2.119, 4.802, 18.699], [2.653, 8.002, 23.362], [2.136, 5.505, 13.313], [0.859, 6.293, 18.214], [5.315, 6.255, 22.252], [6.429, 4.505, 21.962], [7.9, 8.004, 23.354], [10.333, 6.232, 20.073], [8.875, 4.306, 16.11], [3.906, 1.005, 21.774], [6.54, 9.837, 11.875], [6.753, 6.256, 23.777], [3.946, 9.757, 23.731], [8.883, 7.944, 19.721], [3.905, 8.009, 21.775], [4.066, 8.095, 19.546], [7.903, 1.005, 23.351], [1.182, 1.004, 21.97], [0.069, 9.752, 22.255], [8.916, 2.289, 16.073], [6.305, 2.764, 18.53], [5.097, 2.803, 20.165], [5.316, 2.755, 22.253], [4.982, 1.174, 18.132], [2.171, 7.64, 18.831], [10.327, 9.771, 20.108], [1.18, 4.506, 21.974], [1.506, 6.252, 23.792], [3.949, 6.255, 23.728], [1.652, 6.48, 16.315], [6.754, 9.756, 23.78], [7.752, 2.854, 20.008], [10.064, 8.01, 17.991], [9.151, 4.511, 21.769], [3.902, 4.509, 21.772], [9.195, 6.254, 23.733], [7.761, 6.337, 19.63], [1.182, 7.999, 21.973], [6.038, 3.868, 13.541], [5.315, 9.756, 22.256], [8.749, 4.608, 19.605], [10.27, 2.631, 19.981], [6.431, 8.006, 21.963], [2.111, 4.374, 15.093], [6.286, 9.936, 17.944], [5.57, 2.085, 14.042], [10.323, 9.492, 13.101], [1.127, 0.516, 12.586], [8.969, 8.226, 15.777], [10.376, 4.815, 14.911], [1.881, 0.973, 15.855], [6.021, 5.701, 16.635], [8.022, 10.001, 16.463], [4.924, 4.295, 17.959], [2.14, 2.391, 14.154], [4.622, 5.2, 14.928], [7.362, 3.793, 12.062], [0.165, 5.836, 13.01], [2.64, 2.722, 19.898], [7.543, 1.264, 18.128], [8.073, 6.456, 16.315], [7.826, 9.601, 19.466], [4.035, 6.569, 13.404]]}, "structure_after_r2SCAN": {"cell_angstrom": [10.5, 10.5, 29.0], "elements": "O O O O O Si Si O O O O O O O Si O O Si O O O Si Si Si Si O O Si O O O Si O Si O O O O O O O Si O O O Si O Si O O Si Si O O Si O Si O O Si Si O O O Si O Si O O Si O Si O O O O Hf Hf O Hf Hf O O O O O O O O Hf O O Hf Hf O Hf O Hf Hf O O O Hf O Hf Hf O Hf O Hf O O O O Hf O Hf Hf O Hf O Hf O Hf O O O O O O O O O O O O O O O Hf Hf Hf O O Lu Yb O Lu O Yb O Yb Lu O O O O O Yb O O O O Lu", "tags": "00010000110000011110000101110100111110010010011010111110110100111001111021121221221111122221212221111121122211212212122211121112221211222121211211111111111111111111", "positions_angstrom": [[8.595, 2.858, 5.208], [7.49, 2.323, 7.518], [4.572, 2.184, 7.802], [0.347, 7.663, 11.784], [8.938, 7.068, 8.459], [7.246, 3.088, 6.109], [4.482, 1.883, 6.213], [7.182, 4.684, 6.391], [2.154, 0.874, 17.996], [4.646, 8.828, 10.187], [0.291, 10.341, 7.872], [3.583, 8.041, 5.756], [9.866, 8.601, 6.166], [5.073, 6.066, 6.32], [10.054, 2.414, 5.81], [9.95, 4.423, 11.663], [7.277, 4.274, 15.002], [4.794, 1.469, 9.264], [2.697, 2.649, 11.51], [5.875, 2.416, 5.529], [7.478, 7.368, 6.358], [3.532, 6.531, 6.36], [8.811, 2.454, 8.44], [6.746, 8.967, 13.175], [6.568, 6.095, 6.894], [8.591, 3.641, 9.506], [3.457, 0.618, 9.696], [2.476, 1.47, 12.619], [2.935, 6.519, 7.88], [3.219, 4.739, 9.987], [10.207, 0.818, 5.472], [3.209, 9.513, 6.343], [3.141, 7.944, 14.34], [9.26, 0.609, 16.18], [10.295, 0.017, 15.021], [3.858, 0.576, 12.794], [9.044, 1.129, 9.396], [2.65, 5.409, 5.546], [6.499, 6.269, 8.516], [4.974, 2.723, 10.262], [4.184, 0.282, 5.968], [2.167, 3.931, 6.087], [1.134, 6.353, 9.548], [8.343, 9.506, 7.985], [10.048, 2.59, 7.42], [7.656, 6.868, 9.477], [5.959, 9.928, 14.247], [9.527, 10.202, 8.882], [8.022, 5.906, 10.688], [0.786, 3.398, 5.384], [0.767, 7.851, 10.23], [4.824, 0.604, 14.134], [10.093, 9.069, 9.938], [2.11, 8.75, 10.232], [1.888, 7.839, 15.295], [2.064, 4.099, 7.722], [3.32, 9.504, 9.525], [3.914, 0.501, 15.439], [1.741, 9.798, 5.748], [8.514, 4.348, 10.99], [8.673, 8.107, 7.19], [3.147, 9.31, 7.946], [0.448, 7.871, 14.419], [6.003, 7.552, 13.052], [6.125, 9.498, 10.326], [3.262, 2.797, 5.682], [2.335, 5.307, 8.792], [7.159, 8.319, 9.951], [6.022, 0.378, 9.418], [3.865, 3.652, 11.01], [8.347, 8.8, 13.586], [0.245, 10.005, 6.282], [4.063, 2.66, 23.461], [7.686, 4.181, 17.632], [10.246, 4.457, 17.765], [1.621, 2.66, 23.522], [8.997, 0.877, 19.374], [2.77, 4.409, 23.096], [9.271, 7.909, 21.507], [1.299, 9.483, 18.322], [0.182, 6.158, 21.997], [9.311, 9.664, 23.458], [4.836, 6.152, 19.881], [1.777, 9.114, 16.342], [4.645, 4.494, 12.157], [2.833, 9.64, 19.593], [1.633, 2.894, 16.427], [9.311, 2.664, 23.46], [6.869, 2.661, 23.514], [2.77, 0.909, 23.095], [6.55, 0.912, 21.696], [5.279, 9.704, 19.815], [8.017, 4.411, 23.089], [4.022, 4.361, 19.406], [1.621, 9.658, 23.52], [0.184, 2.661, 21.991], [9.273, 0.917, 21.504], [1.335, 2.844, 18.347], [3.82, 0.879, 19.389], [5.369, 7.909, 17.682], [10.17, 0.522, 17.616], [2.27, 4.738, 18.503], [2.77, 7.908, 23.097], [2.263, 5.455, 13.19], [1.007, 6.204, 18.003], [5.432, 6.162, 21.987], [6.546, 4.412, 21.698], [8.017, 7.91, 23.089], [10.464, 6.151, 19.836], [9.036, 4.19, 15.93], [4.023, 0.912, 21.51], [6.619, 9.889, 11.809], [6.87, 6.162, 23.513], [4.063, 9.664, 23.467], [9.014, 7.844, 19.474], [4.021, 7.915, 21.51], [4.199, 7.999, 19.308], [8.02, 0.912, 23.087], [1.298, 0.91, 21.706], [0.186, 9.659, 21.991], [9.047, 2.186, 15.867], [6.458, 2.664, 18.297], [5.248, 2.72, 19.918], [5.432, 2.661, 21.988], [5.128, 1.09, 17.908], [2.308, 7.548, 18.609], [10.461, 9.664, 19.871], [1.296, 4.412, 21.71], [1.623, 6.159, 23.528], [4.066, 6.162, 23.464], [1.784, 6.398, 16.115], [6.871, 9.662, 23.515], [7.891, 2.746, 19.769], [10.204, 7.907, 17.76], [9.268, 4.417, 21.505], [4.019, 4.415, 21.507], [9.311, 6.16, 23.469], [7.908, 6.237, 19.386], [1.298, 7.905, 21.708], [6.095, 3.803, 13.489], [5.432, 9.662, 21.992], [8.886, 4.502, 19.372], [10.403, 2.538, 19.749], [6.548, 7.912, 21.698], [2.183, 4.273, 14.908], [6.406, 9.848, 17.714], [5.602, 2.042, 14.022], [10.385, 9.484, 12.97], [1.25, 0.435, 12.446], [9.133, 8.122, 15.624], [10.525, 4.72, 14.746], [1.924, 0.89, 15.681], [6.226, 5.604, 16.457], [8.14, 9.881, 16.264], [5.099, 4.202, 17.73], [2.246, 2.309, 14.011], [4.849, 5.178, 14.752], [7.42, 3.742, 12.028], [0.295, 5.822, 12.886], [2.812, 2.646, 19.66], [7.693, 1.165, 17.89], [8.263, 6.337, 16.131], [7.968, 9.502, 19.224], [4.172, 6.511, 13.248]]}, "run_times": ["melt and quench of 2 cells with the learned potential PET-MAD, 64 runs (164 atoms): 2,031 to 5,452 s each on 4 vCPUs (AMD EPYC, Intel Xeon).", "r²SCAN relaxation in VASP, 128 runs (164 atoms): 2,058 to 8,592 s each on 16 vCPUs (AMD EPYC, Intel Xeon).", "HSE06 single point in VASP, 4 runs (164 atoms): 1,301 to 2,022 s each on 16 vCPUs (AMD EPYC, Intel Xeon)."]}